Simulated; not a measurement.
{"material": "amorphous SiO₂/largely crystalline HfO₂ with an oxide layer of 50% Be and 50% Ge", "family": "dipole layers between amorphous silica and largely crystalline hafnia", "design": {"dopant": "Be", "codopant": "Ge", "share": 50}, "added_cations_1e14_per_cm2": {"Be": 3.63, "Ge": 3.63}, "method": "Learned potentials made this structure. NEP89 quenched the two films, and PET-MAD relaxed them, and then, with every mass set to 25 u, melted the middle of the stack at 5000 K, held it at 3200 K for 4.5 ps, cooled it to 1400 K in 9 ps and then to 100 K, and relaxed it. r²SCAN at 500 eV (PAW, Γ point, dipole correction) then relaxed it for up to 12 steps, towards 0.12 eV/Å. Atoms tagged 0 stayed where the potentials put them, and those tagged 2 moved as one body. The undoped stacks' and crystalline oxides' values were calculated beforehand in the DFT code, with the same PAW files. A threshold shift is the vacuum step of a blank, which is the same stack with a layer of HfO₂, less this stack's.", "check_against_measurements": "This method missed its check: for six elements, differences between mean shifts were 0.32 V off, where 0.25 was allowed and predicting no change gives 0.44. That supports a large change's direction, and not its size. The other quantities are unchecked. No measured shift was compared for Be. No measured shift was compared for Ge.", "limits": "There is no silicon channel, gate metal or fixed charge, and the layer was put at the interface by hand. The potentials have no explicit long-range electrostatics. PET-MAD's energies favour large dipoles more than r²SCAN's do, so it probably exaggerates differences between layers. The slab's free faces can set its gap. The melt's height is fixed by an assumed volume for each oxide, which the added thickness mostly repeats.", "note": "This is one small glass. Its step scatters from glass to glass by 0.6 to 1.2 V, depending on the layer, so only the mean of many is a prediction. A state's shares are as the DFT code divides it among the atoms, and another division would give other shares.", "zero_of_the_shifts": "The blank only adds HfO₂ to HfO₂, which should shift nothing, yet its vacuum step lies 0.26 ± 0.05 V from that of the stack with no layer, for an unknown cause. So the zero of these shifts is unsure by about that much, and those from the blank were mostly more negative than the measured ones.", "threshold_shift_of_all_cells_V": {"mean": 0.158, "standard_error": 0.072, "cells": 126, "mean_from_the_stack_with_no_layer": 0.423}, "r2SCAN": {"vacuum_step_hafnia_less_silica_eV": -2.802, "slab_gap_eV": 3.305, "highest_filled_state_shares": {"O": 0.94, "Si": 0.04, "Hf": 0.0, "Be": 0.02, "Ge": 0.0}, "lowest_empty_state_shares": {"O": 0.46, "Si": 0.0, "Hf": 0.45, "Be": 0.0, "Ge": 0.09}, "threshold_shift_V": 1.38, "largest_force_left_eV_per_angstrom": 0.103, "dopants": {"Be": {"effective_coordination_number": 3.1, "oxygen_bond_angstrom": 1.577, "share_of_its_oxygens_on_Si": 0.36, "share_of_its_oxygens_on_Hf": 0.55}, "Ge": {"effective_coordination_number": 4.09, "oxygen_bond_angstrom": 1.771, "share_of_its_oxygens_on_Si": 0.24, "share_of_its_oxygens_on_Hf": 0.71}}, "Si_O_Si_bridges": 41, "oxygens_on_one_Si": 14, "O_O_bonds": 0}, "structure_from_the_learned_potentials": {"cell_angstrom": [10.5, 10.5, 28.0], "elements": "O O Si O O O O O O Si Si O Si Si Si O O O Si O O O Si O O O Si Si O O Si O O O Si O Si O O Si O O O O O Si O Si O Si Si O O Si Si Si O O O O O Si O O O O Si Si O O O O Hf Hf O Hf O O Hf O Hf O O Hf Hf O Hf O Hf O O O O O O Hf O O O O O Hf O Hf O O Hf Hf O O Hf O O O O O O O O O Hf O O O O Hf O O Hf Hf Hf O O Hf O Hf Hf O O O O O Hf O O Be O O O O Ge O O Ge O Ge O O Be Be Be O O Ge", "tags": "10000100011111010100010000011110100100011101110110011100100100010010101011121212111122212122221111112211112121212221212212112212111122222222112211111111111111111111", "positions_angstrom": [[5.308, 4.526, 9.977], [2.27, 1.735, 8.216], [4.449, 5.534, 6.018], [8.019, 7.15, 5.026], [8.524, 3.012, 6.25], [0.473, 4.609, 10.295], [5.318, 6.712, 5.278], [0.569, 9.319, 8.466], [6.514, 10.289, 7.516], [2.981, 0.769, 9.384], [1.048, 7.356, 12.126], [5.839, 8.952, 9.621], [0.905, 1.672, 11.493], [0.515, 9.975, 13.472], [6.81, 8.898, 8.334], [4.806, 4.236, 14.353], [5.598, 1.404, 5.653], [8.336, 9.01, 8.94], [6.651, 0.181, 5.918], [6.735, 7.722, 7.224], [9.37, 0.597, 7.669], [2.866, 1.829, 15.287], [8.494, 4.187, 7.363], [1.124, 5.967, 8.141], [9.398, 8.479, 6.717], [2.342, 7.92, 6.995], [1.857, 1.486, 6.628], [9.733, 3.596, 10.025], [4.487, 0.804, 10.031], [5.905, 2.249, 15.991], [9.032, 0.544, 15.378], [7.057, 4.287, 8.063], [4.007, 4.181, 12.129], [2.818, 5.676, 5.924], [5.484, 4.293, 8.408], [8.666, 0.005, 16.935], [4.62, 2.615, 6.151], [8.17, 0.663, 5.481], [8.886, 5.684, 6.947], [4.171, 7.76, 12.54], [0.297, 8.715, 12.502], [4.84, 6.576, 11.634], [1.88, 10.378, 6.396], [2.596, 7.433, 12.625], [10.298, 2.137, 10.441], [1.353, 5.796, 9.726], [4.791, 5.529, 7.614], [8.179, 5.546, 14.68], [4.353, 9.159, 11.751], [1.972, 9.331, 7.63], [1.638, 6.504, 6.675], [8.438, 3.943, 10.856], [0.166, 0.755, 12.594], [4.216, 5.246, 10.928], [9.27, 1.555, 6.346], [6.573, 7.714, 5.604], [0.956, 7.145, 10.531], [0.367, 1.914, 6.069], [4.869, 4.063, 5.418], [6.41, 0.185, 11.689], [4.868, 2.918, 7.752], [9.285, 6.987, 6.064], [3.149, 9.836, 8.622], [6.601, 3.105, 12.724], [9.59, 3.572, 8.391], [6.321, 9.27, 5.131], [5.285, 10.036, 10.724], [9.541, 9.507, 7.973], [2.01, 0.81, 10.669], [3.066, 2.214, 5.831], [2.916, 5.528, 10.043], [0.346, 6.641, 5.673], [4.861, 4.584, 18.903], [2.861, 3.296, 13.751], [8.242, 2.352, 17.897], [3.108, 0.716, 21.437], [6.677, 0.123, 19.163], [8.358, 9.808, 20.958], [4.646, 9.484, 18.825], [6.607, 7.403, 22.972], [10.298, 1.804, 17.682], [5.423, 5.027, 16.936], [1.02, 5.652, 17.212], [6.241, 1.782, 17.899], [10.108, 5.964, 21.448], [3.104, 4.59, 22.922], [8.361, 3.299, 22.545], [1.331, 0.326, 17.37], [4.859, 8.551, 22.542], [6.178, 6.105, 19.257], [1.359, 7.08, 21.156], [4.856, 1.835, 21.151], [4.858, 7.082, 21.154], [3.106, 9.84, 22.905], [7.619, 4.16, 15.357], [8.576, 9.666, 18.731], [10.046, 3.386, 19.105], [4.737, 7.727, 14.091], [4.152, 1.668, 13.21], [10.28, 5.966, 19.379], [10.106, 7.402, 22.971], [3.108, 5.963, 21.448], [3.143, 0.412, 19.299], [1.272, 4.604, 18.828], [8.308, 5.263, 17.844], [10.116, 0.446, 19.312], [6.607, 5.966, 21.445], [3.026, 1.47, 17.222], [10.112, 2.15, 22.965], [9.97, 9.902, 14.71], [8.358, 8.554, 22.543], [8.046, 5.362, 13.12], [8.363, 4.558, 20.965], [1.362, 1.834, 21.146], [1.353, 9.806, 20.958], [1.038, 7.629, 15.343], [6.61, 9.846, 22.914], [3.081, 8.339, 18.959], [4.863, 9.807, 20.959], [10.113, 4.592, 22.922], [1.504, 9.514, 18.897], [3.108, 2.146, 22.972], [6.591, 3.389, 19.267], [0.429, 6.123, 12.959], [4.854, 4.556, 20.966], [4.857, 3.299, 22.546], [7.348, 6.72, 15.458], [6.608, 4.593, 22.916], [6.674, 6.688, 17.328], [9.887, 6.664, 17.535], [6.152, 1.18, 13.345], [3.095, 5.413, 19.295], [8.356, 7.083, 21.154], [10.11, 0.715, 21.438], [6.608, 2.153, 22.968], [1.358, 8.55, 22.543], [6.608, 0.717, 21.44], [3.11, 7.4, 22.974], [10.107, 9.844, 22.913], [8.359, 1.834, 21.152], [10.397, 8.495, 18.332], [1.623, 2.843, 17.837], [1.361, 3.299, 22.544], [1.358, 4.555, 20.963], [5.479, 8.326, 17.01], [1.973, 8.832, 15.251], [7.736, 0.77, 14.481], [9.676, 5.766, 15.386], [4.902, 10.365, 14.622], [4.384, 2.754, 18.189], [8.323, 3.872, 18.975], [1.949, 4.736, 14.756], [3.11, 9.027, 16.233], [0.818, 6.034, 14.679], [9.945, 1.838, 15.743], [5.934, 3.934, 15.615], [2.042, 9.983, 14.11], [1.58, 2.836, 12.378], [7.796, 4.141, 12.197], [5.322, 3.895, 12.927], [3.466, 0.636, 14.253], [4.79, 0.353, 17.393], [8.046, 7.878, 18.124], [4.65, 8.853, 15.467]]}, "structure_after_r2SCAN": {"cell_angstrom": [10.5, 10.5, 28.0], "elements": "O O Si O O O O O O Si Si O Si Si Si O O O Si O O O Si O O O Si Si O O Si O O O Si O Si O O Si O O O O O Si O Si O Si Si O O Si Si Si O O O O O Si O O O O Si Si O O O O Hf Hf O Hf O O Hf O Hf O O Hf Hf O Hf O Hf O O O O O O Hf O O O O O Hf O Hf O O Hf Hf O O Hf O O O O O O O O O Hf O O O O Hf O O Hf Hf Hf O O Hf O Hf Hf O O O O O Hf O O Be O O O O Ge O O Ge O Ge O O Be Be Be O O Ge", "tags": "10000100011111010100010000011110100100011101110110011100100100010010101011121212111122212122221111112211112121212221212212112212111122222222112211111111111111111111", "positions_angstrom": [[5.312, 4.512, 9.979], [2.27, 1.735, 8.216], [4.449, 5.534, 6.018], [8.019, 7.15, 5.026], [8.524, 3.012, 6.25], [0.423, 4.629, 10.311], [5.318, 6.712, 5.278], [0.569, 9.319, 8.466], [6.514, 10.289, 7.516], [2.982, 0.768, 9.376], [1.042, 7.365, 12.076], [5.817, 8.924, 9.606], [0.905, 1.67, 11.467], [0.52, 9.97, 13.412], [6.81, 8.898, 8.334], [4.819, 4.172, 14.322], [5.598, 1.404, 5.653], [8.333, 9.016, 8.943], [6.651, 0.181, 5.918], [6.735, 7.722, 7.224], [9.37, 0.597, 7.669], [2.855, 1.779, 15.236], [8.494, 4.187, 7.363], [1.124, 5.967, 8.141], [9.398, 8.479, 6.717], [2.342, 7.92, 6.995], [1.857, 1.486, 6.628], [9.719, 3.581, 10.014], [4.49, 0.798, 10.025], [5.912, 2.155, 15.933], [9.014, 0.445, 15.312], [7.057, 4.287, 8.063], [3.999, 4.146, 12.107], [2.818, 5.676, 5.924], [5.484, 4.293, 8.408], [8.657, -0.109, 16.867], [4.62, 2.615, 6.151], [8.17, 0.663, 5.481], [8.886, 5.684, 6.947], [4.146, 7.738, 12.503], [0.313, 8.746, 12.403], [4.815, 6.55, 11.614], [1.88, 10.378, 6.396], [2.574, 7.411, 12.621], [10.311, 2.128, 10.407], [1.34, 5.775, 9.715], [4.791, 5.529, 7.614], [8.185, 5.463, 14.635], [4.319, 9.14, 11.721], [1.972, 9.331, 7.63], [1.638, 6.504, 6.675], [8.41, 3.879, 10.84], [0.159, 0.783, 12.592], [4.204, 5.217, 10.911], [9.27, 1.555, 6.346], [6.573, 7.714, 5.604], [0.98, 7.15, 10.489], [0.367, 1.914, 6.069], [4.869, 4.063, 5.418], [6.411, 0.123, 11.661], [4.868, 2.918, 7.752], [9.285, 6.987, 6.064], [3.149, 9.836, 8.622], [6.594, 3.04, 12.7], [9.59, 3.572, 8.391], [6.321, 9.27, 5.131], [5.264, 10.008, 10.695], [9.541, 9.507, 7.973], [2.021, 0.804, 10.672], [3.066, 2.214, 5.831], [2.891, 5.457, 10.045], [0.346, 6.641, 5.673], [4.825, 4.456, 18.831], [2.855, 3.266, 13.711], [8.205, 2.218, 17.856], [3.067, 0.563, 21.367], [6.634, 0.005, 19.113], [8.316, 9.655, 20.888], [4.609, 9.368, 18.75], [6.565, 7.25, 22.902], [10.264, 1.69, 17.619], [5.421, 4.906, 16.886], [0.989, 5.557, 17.154], [6.202, 1.667, 17.833], [10.066, 5.811, 21.378], [3.062, 4.437, 22.852], [8.32, 3.146, 22.475], [1.286, 0.216, 17.3], [4.818, 8.398, 22.472], [6.134, 5.987, 19.2], [1.318, 6.927, 21.086], [4.815, 1.681, 21.082], [4.817, 6.929, 21.084], [3.064, 9.687, 22.835], [7.652, 4.068, 15.319], [8.539, 9.552, 18.658], [10.014, 3.274, 19.034], [4.724, 7.69, 14.051], [4.155, 1.646, 13.164], [10.243, 5.84, 19.319], [10.065, 7.249, 22.901], [3.067, 5.81, 21.378], [3.101, 0.287, 19.227], [1.239, 4.489, 18.746], [8.27, 5.152, 17.794], [10.085, 0.321, 19.252], [6.566, 5.813, 21.376], [2.987, 1.356, 17.149], [10.07, 1.996, 22.895], [9.974, 9.827, 14.646], [8.317, 8.401, 22.473], [8.024, 5.301, 13.081], [8.322, 4.405, 20.896], [1.321, 1.681, 21.076], [1.312, 9.652, 20.888], [1.034, 7.592, 15.327], [6.569, 9.693, 22.844], [3.043, 8.224, 18.896], [4.822, 9.654, 20.889], [10.071, 4.439, 22.853], [1.466, 9.396, 18.818], [3.066, 1.993, 22.902], [6.549, 3.276, 19.204], [0.379, 6.158, 12.917], [4.812, 4.403, 20.896], [4.816, 3.146, 22.477], [7.352, 6.619, 15.44], [6.567, 4.44, 22.846], [6.626, 6.591, 17.276], [9.848, 6.551, 17.483], [6.14, 1.11, 13.301], [3.059, 5.275, 19.24], [8.315, 6.93, 21.084], [10.068, 0.562, 21.369], [6.566, 1.999, 22.898], [1.317, 8.396, 22.473], [6.566, 0.564, 21.37], [3.069, 7.247, 22.904], [10.066, 9.691, 22.844], [8.318, 1.68, 21.082], [10.353, 8.379, 18.281], [1.589, 2.731, 17.764], [1.319, 3.145, 22.474], [1.317, 4.401, 20.893], [5.437, 8.233, 16.955], [1.941, 8.815, 15.208], [7.712, 0.656, 14.432], [9.681, 5.704, 15.33], [4.878, 10.322, 14.576], [4.343, 2.635, 18.128], [8.286, 3.75, 18.9], [1.947, 4.732, 14.682], [3.084, 9.01, 16.187], [0.812, 6.024, 14.616], [9.898, 1.758, 15.688], [5.966, 3.839, 15.554], [2.037, 9.959, 14.063], [1.565, 2.848, 12.348], [7.767, 4.076, 12.169], [5.3, 3.802, 12.892], [3.466, 0.61, 14.194], [4.766, 0.25, 17.331], [7.999, 7.771, 18.074], [4.625, 8.81, 15.418]]}, "run_times": ["melt and quench of 2 cells with the learned potential PET-MAD, 64 runs (164 atoms): 3,076 to 6,267 s each on 4 vCPUs (AMD EPYC).", "r²SCAN relaxation, 128 runs (164 atoms): 103 to 547 s each on 16 vCPUs (AMD EPYC, Intel Xeon).", "HSE06 single point, 4 runs (164 atoms): 415 to 1,285 s each on 16 vCPUs (AMD EPYC, Intel Xeon)."]}